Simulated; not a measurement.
{"formula": "YAgInSn", "space_group": "Pmmm", "property": "relaxed structure and formation energy", "method": {"name": "r²SCAN", "program": "dft", "known_error": "On alloys and other crystals with few anions or none in our tests, it missed measured formation enthalpies by 0.05 eV per atom and volumes by 1.5% on average. Its competing phases and elements may have used any of our builds. Put on one zero, their energies agreed within 0.13 meV per atom in nine of ten, but about one magnetic run in fifty ended in another state."}, "notes": ["A learned potential took the relaxation's first steps, and DFT finished it. No distortion of lower symmetry was looked for, except any that an order of spins or orbitals brings, so the crystal may be unstable against one.", "The values with spin–orbit coupling rest on a further run, with no atom moved. All the others leave it out.", "The hull is built from a list of measured and predicted phases of these elements, in the same method. Most of those were relaxed by a learned potential and then loosely by DFT, which in a few left the potential's cell as it was.", "In our tests the cohesive energies of 22 transition metals missed by 0.4 eV per atom on average, and a compound carries its elements' errors in proportion.", "The states at the Fermi level are averaged over about 0.1 eV.", "Our list of phases has no other structure of this formula, so none was compared.", "r²SCAN puts grey tin, the reference for Sn, about 0.1 eV per atom too far below white tin, the metal (against the real difference in Mehl et al., arXiv:2010.07168). So a metal's formation energy can be about 0.1 eV too high for each Sn atom, as our fit to measured intermetallics also finds, with a wide scatter. That changes its energy above the hull only where elemental Sn is a competing phase."], "values": {"formation_energy_eV_per_atom": -0.464, "energy_above_hull_meV_per_atom": 52, "cohesive_energy_eV_per_atom": 3.63, "band_gap_eV": 0.0, "states_at_fermi_level_per_eV_per_atom": 0.31, "unenhanced_sommerfeld_coefficient_mJ_per_K2_per_mol_of_atoms": 0.73, "density_g_per_cm3": 7.7, "volume_Å3_per_atom": 23.19, "magnetic_order": "none", "formation_energy_with_spin_orbit_eV_per_atom": -0.464, "band_gap_with_spin_orbit_eV": 0.0, "states_at_fermi_level_with_spin_orbit_per_eV_per_atom": 0.31, "dimensions_of_bonding": 3, "is_polar": false, "nearest_neighbours_Å": {"Ag–In": 3.14, "Y–Sn": 3.14}, "neighbours": {"Y": "4 Sn at 3.14 Å, 4 Ag at 3.23 Å and 4 In at 3.24 Å [cuboctahedron]", "Ag": "4 In at 3.14 Å, 4 Y at 3.23 Å and 4 Sn at 3.24 Å [cuboctahedron]", "In": "4 Ag at 3.14 Å, 4 Sn at 3.23 Å and 4 Y at 3.24 Å [cuboctahedron]", "Sn": "4 Y at 3.14 Å, 4 In at 3.23 Å and 4 Ag at 3.24 Å [cuboctahedron]"}, "lowest_mixture_of_other_formulas": [{"formula": "YAgSn", "space_group": "P6_3mc", "share_of_atoms": 0.6, "formation_energy_eV_per_atom": -0.666, "structure_is_from": "the Materials Project"}, {"formula": "YIn3", "space_group": "Pm-3m", "share_of_atoms": 0.2, "formation_energy_eV_per_atom": -0.528, "structure_is_from": "the Materials Project"}, {"formula": "AgIn2", "space_group": "Fm-3m", "share_of_atoms": 0.15, "formation_energy_eV_per_atom": -0.066, "structure_is_by_analogy": true}, {"formula": "Sn", "share_of_atoms": 0.05}], "energy_above_that_mixture_meV_per_atom": 52}, "structure": {"cell": {"a": 4.431, "b": 4.445, "c": 4.71}, "sites": [["Y", "1a", 0, 0, 0], ["Ag", "1d", 0.5, 0, 0.5], ["In", "1g", 0, 0.5, 0.5], ["Sn", "1f", 0.5, 0.5, 0]], "relaxed_in": "r²SCAN", "before_relaxation": {"source": "a calculated one from the Alexandria database", "space_group": "Pmmm", "cell": {"a": 4.444, "b": 4.45, "c": 4.77}, "sites": [["Y", "1a", 0, 0, 0], ["Ag", "1d", 0.5, 0, 0.5], ["In", "1g", 0, 0.5, 0.5], ["Sn", "1f", 0.5, 0.5, 0]]}}, "notes_on_the_results": {"notes": ["The formation energy is relative to hcp Y (ferromagnetic in r²SCAN, unlike the real metal; the moments lower that metal by about 40 meV per Y atom), fcc Ag, tetragonal In and grey Sn.", "The AgIn₂ in the mixture lies 19 meV per atom below a measured form, which is in space group I4/mcm (COD 1509415).", "No lower state came from starting with parallel spins."]}, "run_times": {"relaxation_and_ground_state": ["The learned potential PET-MAD, first guess at the structure, which DFT may not use (4 atoms): 11 s on 4 vCPUs (AMD EPYC).", "r²SCAN single point, 4 runs (4 atoms): from 8 s (320 k-points, light settings) to 11 s (320 k-points, spin-polarised, light settings) on 4 vCPUs (AMD EPYC), summing to 38 s.", "r²SCAN relaxation (4 atoms, 392 k-points, 4 steps): 13 s on 4 vCPUs (AMD EPYC).", "r²SCAN relaxation (4 atoms, 2,304 k-points, 4 steps): 14 s on 16 vCPUs (AMD EPYC).", "r²SCAN single point with band energies (4 atoms, 490 k-points, bands at 390 k-points): 14 s on 4 vCPUs (AMD EPYC).", "r²SCAN single point with density of states (4 atoms, 1,458 k-points): 28 s on 4 vCPUs (AMD EPYC).", "r²SCAN+SOC single point with density of states (4 atoms, 1,458 k-points): 18 s on 16 vCPUs (AMD EPYC).", "Together these used 15 vCPU-minutes."]}}